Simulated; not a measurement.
{"formula": "CsNdS2", "space_group": "P6_3/mmc", "property": "lattice thermal conductivity", "of": {"temperature_K": 600}, "method": {"name": "the phonons' Boltzmann equation with three-phonon, four-phonon and isotope scattering, and wave-like tunnelling between branches, on forces from r²SCAN+rVV10", "program": "Our DFT code, phono3py 4.13 and FourPhonon 1.3, with our own scripts for the force constants", "known_error": "In our test of r²SCAN near 300 K on 7 crystals with such strongly damped phonons, it was typically a factor of 1.4 from the measured value, and mostly too low."}, "notes": ["The crystal is taken as perfectly ordered, and any mixing of its elements on one kind of site, as in a solid solution, would usually lower the conductivity, and greatly if their masses differ widely.", "The conductivity is a mean over directions, for the perfect lattice as it is at 0 K, whether or not that survives to this temperature.", "The force constants were fitted to the forces in 78 randomly displaced supercells, with Born charges found by perturbation theory in our DFT code with r²SCAN.", "The strongest bonds set the cubic forces' share, which says little of a loosely held atom.", "The carriers' medians are weighted by the heat that each mode carries, and that of the free path needn't be the product of the other two. These medians follow whichever modes still carry the heat, so more scattering can raise them.", "Branches are counted from the lowest at each wavevector.", "The phonons' mesh has 1,445 wavevectors, and a listed mode's share of the heat is that of all its equivalent wavevectors together. The modes nearest Γ also stand for the longer waves that the mesh misses, so their shares, and those of the lowest frequencies, depend on the mesh. The four-phonon rates are sampled at random, so the lifetime and share of a mode that is scattered mostly that way can be far off.", "Tunnelling between branches is in the conductivity, and is left out of the shares of the heat and of the medians.", "The 4f levels of Nd, which scatter phonons and hold heat in a real crystal, are left out.", "Wavevectors q are in the reciprocal axes of the conventional cell.", "Our tests of these vibrations against measurement had no crystal with a partly filled 4f shell in the core.", "The remaining notes are on the crystal's structure and ground state.", "Nd is calculated as trivalent, with its 4f electrons held in the core, so their moment and levels are left out. Its PAW file is pslibrary's, regenerated with an added f projector that was set by agreement with VASP.", "The gap in r²SCAN+rVV10 is usually too narrow, but the 4f levels that are left out, above all Pr's and Tb's, can really lie inside a wide gap, and make the real one narrower still."], "caution": "Some of these results are doubtful; see the notes after them.", "structure": {"cell": {"a": 4.204, "c": 16.089}, "sites": [["Cs", "2c", "1/3", "2/3", 0.25], ["Nd", "2a", 0, 0, 0], ["S", "4f", "1/3", "2/3", 0.5946]], "relaxed_in": "r²SCAN+rVV10", "starting_structure": "a calculated one from the Materials Project"}, "values": {"conductivity_W_per_m_K": 1.6, "conductivity_by_axis_W_per_m_K": {"a": 1.9, "b": 1.9, "c": 1.1}, "isotopically_pure_conductivity_W_per_m_K": 1.6, "conductivity_in_100_nm_grains_W_per_m_K": 1.3, "conductivity_by_axis_within_one_100_nm_grain_W_per_m_K": {"a": 1.6, "b": 1.6, "c": 0.82}, "frequency_below_which_heat_is_carried_in_100_nm_grains_cm-1": {"50%": 55, "90%": 116}, "percent_of_heat_by_the_lowest_three_branches_in_100_nm_grains": 41, "lattice_thermal_diffusivity_mm2_per_s": 1.2, "isochoric_heat_capacity_MJ_per_m3_K": 1.33, "heat_carriers": {"median_free_path_nm": 10, "median_speed_km_per_s": 2.0, "median_lifetime_ps": 6.0, "percent_of_heat_capacity_that_carries_half_the_heat": 2.7}, "frequency_below_which_heat_is_carried_cm-1": {"50%": 48, "90%": 108}, "percent_of_heat_by_frequency_cm-1": {"0 to 20": 11, "20 to 40": 30, "40 to 60": 22, "60 to 80": 12, "80 to 100": 11, "100 to 120": 7, "120 to 140": 2, "over 140": 5}, "percent_of_heat_by_branch": {"1": 13, "2": 17, "3": 19, "4": 6, "5": 7, "6": 3, "7 to 24": 35}, "modes_that_carry_the_most_heat": [{"branch": 3, "at": "q = (1/17, 0, 0)", "equivalent_wavevectors": 6, "frequency_cm-1": 22, "speed_km_per_s": 3.9, "lifetime_ps": 45, "percent_of_heat": 6.2}, {"branch": 2, "at": "q = (1/17, 0, 0)", "equivalent_wavevectors": 6, "frequency_cm-1": 12, "speed_km_per_s": 2.2, "lifetime_ps": 67, "percent_of_heat": 3.0}, {"branch": 2, "at": "q = (1/17, 0, 1/5)", "equivalent_wavevectors": 12, "frequency_cm-1": 16, "speed_km_per_s": 2.3, "lifetime_ps": 39, "percent_of_heat": 2.9}, {"branch": 3, "at": "q = (1/17, 0, 1/5)", "equivalent_wavevectors": 12, "frequency_cm-1": 27, "speed_km_per_s": 3.9, "lifetime_ps": 12, "percent_of_heat": 2.6}, {"branch": 3, "at": "q = (0, 0, 1/5)", "equivalent_wavevectors": 2, "frequency_cm-1": 17, "speed_km_per_s": 4.1, "lifetime_ps": 63, "percent_of_heat": 2.5}, {"branch": 2, "at": "q = (1/17, 0, 2/5)", "equivalent_wavevectors": 12, "frequency_cm-1": 23, "speed_km_per_s": 2.3, "lifetime_ps": 22, "percent_of_heat": 1.3}, {"branch": 5, "at": "q = (1/17, 0, 2/5)", "equivalent_wavevectors": 12, "frequency_cm-1": 39, "speed_km_per_s": 3.8, "lifetime_ps": 7.3, "percent_of_heat": 1.2}, {"branch": 1, "at": "q = (1/17, 0, 1/5)", "equivalent_wavevectors": 12, "frequency_cm-1": 16, "speed_km_per_s": 2.2, "lifetime_ps": 16, "percent_of_heat": 1.1}], "heat_capacity_weighted_anharmonic_linewidth_percent_of_frequency": 4.0, "cubic_forces_at_classical_thermal_displacements_percent_of_harmonic": 29, "four_phonon_percent_of_heat_carrying_phonons_scattering": 15, "tunnelling_percent_of_conductivity": 6}, "ground_state": {"method": "r²SCAN+rVV10", "program": "our DFT code", "energy_above_hull_meV_per_atom": 0, "magnetic_order_without_4f_moments": "none"}, "notes_on_the_results": {"notes": ["The conductivity would be 22% higher without four-phonon scattering, and 4% lower in the relaxation-time approximation.", "Our own correction for the longest sound waves, which phono3py's mesh samples poorly, gives 8% of the conductivity.", "The grains' walls are taken to scatter every phonon. The conductivity in grains includes 0.10 W/(m K) of tunnelling, which was calculated again with the walls' scattering added to the modes' widths. The values by axis within one grain include tunnelling.", "Tunnelling isn't calculated again for the mean values without four-phonon scattering and with one isotope of each element, but is held at 0.10 W/(m K).", "By the fitted force constants, the lowest optical mode at Γ is 39 cm⁻¹, moving the atoms mostly perpendicular to c, with 76% of its kinetic energy on Nd and 24% on S; and the lowest mode of the waves that double the cell, at A, is 23 cm⁻¹, moving the atoms mostly perpendicular to c, with 47% of its kinetic energy on Nd, 34% on Cs and 19% on S. Under 40 cm⁻¹ the fit can be off by tens of cm⁻¹, and can hide a weak instability. A mode can be low because its atoms are heavy, so these shares needn't show which atom is held most loosely.", "At 600 K its phonons are strongly damped. Heat then also shifts their frequencies, which is left out, and can change the value by a third or more.", "A separate calculation of its harmonic spectrum, by frozen waves, found no imaginary mode at its own wavevectors."]}, "run_times": {"this_property": ["Drawing of randomly displaced supercells: 1 s on 4 vCPUs (AMD EPYC).", "Our DFT code, r²SCAN+rVV10 single point, 64 runs: from 8 s (32 atoms, 6 k-points) to 18 s (40 atoms, 16 k-points) on 16 vCPUs (AMD EPYC), summing to 11 min.", "Our DFT code, r²SCAN+rVV10 single point, 18 runs: from 14 s (24 atoms, 8 k-points) to 23 s (24 atoms, 9 k-points) on 4 vCPUs (AMD EPYC), summing to 5.9 min.", "Our DFT code, r²SCAN DFPT permittivity and Born charges with their ground state (8 atoms, 98 k-points, 128-point k-mesh for the field's response in a reduced basis, 288-point k-mesh for the sum of the electric susceptibility): 87 s on 4 vCPUs (AMD EPYC 9R45).", "phono3py and FourPhonon, phonon Boltzmann transport with three-phonon scattering and randomly sampled four-phonon processes, after a fit of force constants to given forces (8 atoms, 1,445 three-phonon q-points): 5.2 min on 16 vCPUs (AMD EPYC).", "Together these used 4.9 vCPU-hours."]}}